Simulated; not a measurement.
{"formula": "CrRh2Zn", "space_group": "P4/mmm", "property": "electric field gradients and quadrupole couplings", "method": {"name": "r²SCAN", "program": "dft", "known_error": "In our tests on 74 crystals, none a known magnet or with a U, 83 quadrupole couplings lay typically 10% from the measured ones, but small ones can be far off, and in four salts with nearly degenerate d orbitals Fe's Mössbauer splittings were mostly 1.6 to 3 times too large."}, "notes": ["The gradients are for atoms at rest. Vzz is the tensor's principal value of largest size. A coupling is the size of eQVzz/h, for the isotope's tabulated quadrupole moment Q (Stone, IAEA, INDC(NDS)-0833, 2021).", "The gradients are those of the magnetic state, whose order, uneven filling of the orbitals or slight distortion can give a site a gradient or an asymmetry that the structure's symmetry forbids. Where it makes a site's atoms differ, the largest is given. An NQR line leaves out the hyperfine field of that order, which would split it.", "The remaining notes are on the crystal's structure and ground state.", "r²SCAN puts the magnetic metals Cr, Fe and Co too low in energy beside many of their compounds, so one that has been made can seem unstable, most of all where that element is among its competing phases.", "r²SCAN can give a metal moments that are too large, or that the real one lacks, and can choose the wrong order."], "caution": "Some of these results are doubtful; see the notes after them.", "values": {"sites": {"Cr": {"Vzz_1e21_V_per_m2": -1.5, "asymmetry": 0.56, "isotope": "53Cr", "quadrupole_coupling_size_MHz": 5.42, "highest_NQR_line_MHz": 2.85}, "Rh": {"Vzz_1e21_V_per_m2": -2.44, "asymmetry": 0.52}, "Zn": {"Vzz_1e21_V_per_m2": -0.42, "asymmetry": 0.62, "Vzz_axis": "along c", "isotope": "67Zn", "quadrupole_coupling_size_MHz": 1.25, "highest_NQR_line_MHz": 0.351}}}, "structure": {"cell": {"a": 3.003, "c": 5.965}, "sites": [["Cr", "1a", 0, 0, 0], ["Rh", "2h", 0.5, 0.5, 0.2475], ["Zn", "1b", 0, 0, 0.5]], "relaxed_in": "r²SCAN", "starting_structure": "a calculated one from the Alexandria database"}, "ground_state": {"method": "r²SCAN", "program": "dft", "energy_above_hull_meV_per_atom": 12, "magnetic_order": "antiferromagnetic"}, "notes_on_the_results": {"notes": ["At Cr and Rh, a coarser mesh of k-points may change the gradient by up to a quarter, or by 0.04 × 10²¹ V/m² where it is small.", "The remaining notes are on the crystal's structure and ground state.", "The crystal lies 12 meV per atom above another structure of this formula, one built by analogy in space group Fm-3m.", "In its magnetic order, a distortion strains the crystal by up to 1.7%, which is averaged out in the structure that is given."]}, "run_times": {"this_property": ["r²SCAN single point with electric field gradients, 2 runs (8 atoms, spin-polarised): 48 s (1,792 k-points) and 87 s (3,600 k-points) on 16 vCPUs (AMD EPYC)."]}}